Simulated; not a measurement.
{"series": "On the (110) face of a rutile difluoride, a metal atom takes 2 NMe₂ in exchange for the surface's halide", "what_changes": "the compound", "about": "These values are gathered from the members' own records, and the series may have further members that aren't given here. A pair of members is compared in the methods that have both. The methods disagree on it if two put it in opposite orders, each by more than any stated margin, and it's otherwise too close to tell if one is within that margin. Signs are counted likewise. A percentage is null where the mean size is within the margin. Agreement between methods doesn't show that they're right.", "quantities": [{"quantity": "the energy to take up the last ligand from its acid, in eV", "methods_and_checks": ["A model of a step in thermal atomic layer etching. Materials and reagents are varied systematically, so this pair needn't be a known or workable etch. Each value is the energy of its equation's right side less the left, so a large positive one is a very unfavourable step. What isn't in square brackets is a gas. Each gas is the one written molecule, though some would condense or form dimers, as those of Al and Ga do strongly. Plane-wave PAW DFT, with no zero-point terms. Learned potentials proposed the structures, r²SCAN+rVV10 converged them, and any other method is a single point on those. RPBE has no dispersion term, so can put a state that dispersion binds, as it does a large adsorbed molecule, far too high. This sort missed our check against the temperatures at which chlorosilanes and TiCl₄ begin to etch fluoride powders, which tests only an order. Over 17 cases, the energy of an atom's whole removal from one flat face in r²SCAN+rVV10 put 28 of 38 like pairs (74%) in the measured order, where the mark was 75% and chance gives 50%. Those cases rest on seven slabs, and no other ligand or sort of surface was tested. With two or more ligands on the atom, one search alone can miss a far lower form. "], "members": [{"member": "MgF₂", "note": "[Mg with 1 NMe₂] + HNMe₂ → [Mg with 2 NMe₂] + HF. With 2 NMe₂, the Mg atom has moved 3.4 Å from its site, and is already partly removed. NMe₂ is dimethylamide. By a learned potential, the surface with 2 NMe₂ on its Mg atom and 2 F fewer is metastable by about 0.8 eV.", "r²SCAN+rVV10": 2.63, "HSE06-D3(BJ)": 2.43, "rev-vdW-DF2": 2.44, "RPBE": 2.62, "ωB97M-V": 2.54}, {"member": "NiF₂", "note": "[Ni with 1 NMe₂] + HNMe₂ → [Ni with 2 NMe₂] + HF. With 2 NMe₂, the Ni atom has moved 3.2 Å from its site, and is already partly removed. NMe₂ is dimethylamide. HSE06-D3(BJ), RPBE and rev-vdW-DF2 are less sure here. Its own record lists a doubt.", "r²SCAN+rVV10": 1.46, "HSE06-D3(BJ)": 1.42, "rev-vdW-DF2": 0.94, "RPBE": 1.31}, {"member": "ZnF₂", "note": "[Zn with 1 NMe₂] + HNMe₂ → [Zn with 2 NMe₂] + HF. With 2 NMe₂, the Zn atom has moved 3.0 Å from its site, and is already partly removed. NMe₂ is dimethylamide. By a learned potential, the surface with 2 NMe₂ on its Zn atom and 2 F fewer is metastable by about 1.8 eV.", "r²SCAN+rVV10": 1.03, "HSE06-D3(BJ)": 0.73, "rev-vdW-DF2": 0.65, "RPBE": 0.51, "ωB97M-V": 1.01}], "agreement": {"margin": 0.03, "all methods but RPBE": {"on_each_member's_sign": {"agree": 3, "disagree": 0}, "on_each_pair's_order": {"agree": 3, "disagree": 0}}, "all methods": {"on_each_member's_sign": {"agree": 3, "disagree": 0}, "on_each_pair's_order": {"agree": 3, "disagree": 0}}, "HSE06-D3(BJ) against r²SCAN+rVV10": {"on_each_member's_sign": {"agree": 3, "disagree": 0}, "on_each_pair's_order": {"agree": 3, "disagree": 0}, "mean_difference": -0.18, "mean_absolute_difference_as_percent_of_the_mean_size": 10.5, "mean_absolute_difference_in_changes_between_members_as_percent_of_their_mean_size": 16.3}, "rev-vdW-DF2 against r²SCAN+rVV10": {"on_each_member's_sign": {"agree": 3, "disagree": 0}, "on_each_pair's_order": {"agree": 3, "disagree": 0}, "mean_difference": -0.363, "mean_absolute_difference_as_percent_of_the_mean_size": 21.3, "mean_absolute_difference_in_changes_between_members_as_percent_of_their_mean_size": 20.6}, "ωB97M-V against r²SCAN+rVV10": {"on_each_member's_sign": {"agree": 2, "disagree": 0}, "on_each_pair's_order": {"agree": 1, "disagree": 0}, "mean_difference": -0.055, "mean_absolute_difference_as_percent_of_the_mean_size": 3.0, "mean_absolute_difference_in_changes_between_members_as_percent_of_their_mean_size": 4.4}, "RPBE against r²SCAN+rVV10": {"on_each_member's_sign": {"agree": 3, "disagree": 0}, "on_each_pair's_order": {"agree": 3, "disagree": 0}, "mean_difference": -0.227, "mean_absolute_difference_as_percent_of_the_mean_size": 13.3, "mean_absolute_difference_in_changes_between_members_as_percent_of_their_mean_size": 31.9}}}, {"quantity": "the energy for the atom to leave with its ligands, in eV", "methods_and_checks": ["A model of a step in thermal atomic layer etching. Materials and reagents are varied systematically, so this pair needn't be a known or workable etch. Each value is the energy of its equation's right side less the left, so a large positive one is a very unfavourable step. What isn't in square brackets is a gas. Each gas is the one written molecule, though some would condense or form dimers, as those of Al and Ga do strongly. Plane-wave PAW DFT, with no zero-point terms. Learned potentials proposed the structures, r²SCAN+rVV10 converged them, and any other method is a single point on those. RPBE has no dispersion term, so can put a state that dispersion binds, as it does a large adsorbed molecule, far too high. This sort missed our check against the temperatures at which chlorosilanes and TiCl₄ begin to etch fluoride powders, which tests only an order. Over 17 cases, the energy of an atom's whole removal from one flat face in r²SCAN+rVV10 put 28 of 38 like pairs (74%) in the measured order, where the mark was 75% and chance gives 50%. Those cases rest on seven slabs, and no other ligand or sort of surface was tested. With two or more ligands on the atom, one search alone can miss a far lower form. "], "members": [{"member": "MgF₂", "note": "[Mg with 2 NMe₂] → [vacancy] + Mg(NMe₂)₂. With 2 NMe₂, the Mg atom has moved 3.4 Å from its site, and is already partly removed. By a learned potential, the surface with 2 NMe₂ on its Mg atom and 2 F fewer is metastable by about 0.8 eV. In r²SCAN+rVV10 the vacancy can heal by 1.0 eV.", "r²SCAN+rVV10": 4.0, "HSE06-D3(BJ)": 3.91, "rev-vdW-DF2": 3.37, "RPBE": 1.7, "ωB97M-V": 3.87}, {"member": "NiF₂", "note": "[Ni with 2 NMe₂] → [vacancy] + Ni(NMe₂)₂. With 2 NMe₂, the Ni atom has moved 3.2 Å from its site, and is already partly removed. The Ni ion's spin changes, on which methods differ much. In r²SCAN+rVV10 the vacancy can heal by 0.9 eV. HSE06-D3(BJ), RPBE and rev-vdW-DF2 are less sure here. Its own record lists a doubt.", "r²SCAN+rVV10": 3.3, "HSE06-D3(BJ)": 2.97, "rev-vdW-DF2": 2.06, "RPBE": 0.02}, {"member": "ZnF₂", "note": "[Zn with 2 NMe₂] → [vacancy] + Zn(NMe₂)₂. With 2 NMe₂, the Zn atom has moved 3.0 Å from its site, and is already partly removed. By a learned potential, the surface with 2 NMe₂ on its Zn atom and 2 F fewer is metastable by about 1.8 eV. In r²SCAN+rVV10 the vacancy can heal by 0.7 eV.", "r²SCAN+rVV10": 3.28, "HSE06-D3(BJ)": 2.92, "rev-vdW-DF2": 2.69, "RPBE": 0.89, "ωB97M-V": 3.16}], "agreement": {"margin": 0.03, "all methods but RPBE": {"on_each_member's_sign": {"agree": 3, "disagree": 0}, "on_each_pair's_order": {"agree": 2, "disagree": 1}}, "all methods": {"on_each_member's_sign": {"agree": 2, "disagree": 0, "too_close_to_tell": 1}, "on_each_pair's_order": {"agree": 2, "disagree": 1}}, "HSE06-D3(BJ) against r²SCAN+rVV10": {"on_each_member's_sign": {"agree": 3, "disagree": 0}, "on_each_pair's_order": {"agree": 2, "disagree": 0, "too_close_to_tell": 1}, "mean_difference": -0.26, "mean_absolute_difference_as_percent_of_the_mean_size": 7.4, "mean_absolute_difference_in_changes_between_members_as_percent_of_their_mean_size": 37.5}, "rev-vdW-DF2 against r²SCAN+rVV10": {"on_each_member's_sign": {"agree": 3, "disagree": 0}, "on_each_pair's_order": {"agree": 2, "disagree": 0, "too_close_to_tell": 1}, "mean_difference": -0.82, "mean_absolute_difference_as_percent_of_the_mean_size": 23.3, "mean_absolute_difference_in_changes_between_members_as_percent_of_their_mean_size": 90.3}, "ωB97M-V against r²SCAN+rVV10": {"on_each_member's_sign": {"agree": 2, "disagree": 0}, "on_each_pair's_order": {"agree": 1, "disagree": 0}, "mean_difference": -0.125, "mean_absolute_difference_as_percent_of_the_mean_size": 3.4, "mean_absolute_difference_in_changes_between_members_as_percent_of_their_mean_size": 1.4}, "RPBE against r²SCAN+rVV10": {"on_each_member's_sign": {"agree": 2, "disagree": 0, "too_close_to_tell": 1}, "on_each_pair's_order": {"agree": 2, "disagree": 0, "too_close_to_tell": 1}, "mean_difference": -2.66, "mean_absolute_difference_as_percent_of_the_mean_size": 75.3, "mean_absolute_difference_in_changes_between_members_as_percent_of_their_mean_size": 136.1}}}, {"quantity": "the energy of the whole removal from this site, in eV", "methods_and_checks": ["A model of a step in thermal atomic layer etching. Materials and reagents are varied systematically, so this pair needn't be a known or workable etch. Each value is the energy of its equation's right side less the left, so a large positive one is a very unfavourable step. What isn't in square brackets is a gas. Each gas is the one written molecule, though some would condense or form dimers, as those of Al and Ga do strongly. Plane-wave PAW DFT, with no zero-point terms. Learned potentials proposed the structures, r²SCAN+rVV10 converged them, and any other method is a single point on those. RPBE has no dispersion term, so can put a state that dispersion binds, as it does a large adsorbed molecule, far too high. This sort missed our check against the temperatures at which chlorosilanes and TiCl₄ begin to etch fluoride powders, which tests only an order. Over 17 cases, the energy of an atom's whole removal from one flat face in r²SCAN+rVV10 put 28 of 38 like pairs (74%) in the measured order, where the mark was 75% and chance gives 50%. Those cases rest on seven slabs, and no other ligand or sort of surface was tested. With two or more ligands on the atom, one search alone can miss a far lower form. "], "members": [{"member": "MgF₂", "note": "[surface] + 2 HNMe₂ → [vacancy] + Mg(NMe₂)₂ + 2 HF. In r²SCAN+rVV10 the vacancy can heal by 1.0 eV.", "r²SCAN+rVV10": 9.12, "HSE06-D3(BJ)": 8.73, "rev-vdW-DF2": 8.24, "RPBE": 7.26, "ωB97M-V": 8.83}, {"member": "NiF₂", "note": "[surface] + 2 HNMe₂ → [vacancy] + Ni(NMe₂)₂ + 2 HF. The Ni ion's spin changes, on which methods differ much. In r²SCAN+rVV10 the vacancy can heal by 0.9 eV. HSE06-D3(BJ), RPBE and rev-vdW-DF2 are less sure here. Its own record lists a doubt.", "r²SCAN+rVV10": 6.06, "HSE06-D3(BJ)": 5.88, "rev-vdW-DF2": 3.87, "RPBE": 2.92, "ωB97M-V": 6.54}, {"member": "ZnF₂", "note": "[surface] + 2 HNMe₂ → [vacancy] + Zn(NMe₂)₂ + 2 HF. In r²SCAN+rVV10 the vacancy can heal by 0.7 eV.", "r²SCAN+rVV10": 5.27, "HSE06-D3(BJ)": 4.77, "rev-vdW-DF2": 4.24, "RPBE": 3.19, "ωB97M-V": 5.11}], "agreement": {"margin": 0.03, "all methods but RPBE": {"on_each_member's_sign": {"agree": 3, "disagree": 0}, "on_each_pair's_order": {"agree": 2, "disagree": 1}}, "all methods": {"on_each_member's_sign": {"agree": 3, "disagree": 0}, "on_each_pair's_order": {"agree": 2, "disagree": 1}}, "HSE06-D3(BJ) against r²SCAN+rVV10": {"on_each_member's_sign": {"agree": 3, "disagree": 0}, "on_each_pair's_order": {"agree": 3, "disagree": 0}, "mean_difference": -0.357, "mean_absolute_difference_as_percent_of_the_mean_size": 5.2, "mean_absolute_difference_in_changes_between_members_as_percent_of_their_mean_size": 8.3}, "rev-vdW-DF2 against r²SCAN+rVV10": {"on_each_member's_sign": {"agree": 3, "disagree": 0}, "on_each_pair's_order": {"agree": 2, "disagree": 1}, "mean_difference": -1.37, "mean_absolute_difference_as_percent_of_the_mean_size": 20.0, "mean_absolute_difference_in_changes_between_members_as_percent_of_their_mean_size": 34.0}, "ωB97M-V against r²SCAN+rVV10": {"on_each_member's_sign": {"agree": 3, "disagree": 0}, "on_each_pair's_order": {"agree": 3, "disagree": 0}, "mean_difference": 0.01, "mean_absolute_difference_as_percent_of_the_mean_size": 4.5, "mean_absolute_difference_in_changes_between_members_as_percent_of_their_mean_size": 20.0}, "RPBE against r²SCAN+rVV10": {"on_each_member's_sign": {"agree": 3, "disagree": 0}, "on_each_pair's_order": {"agree": 2, "disagree": 1}, "mean_difference": -2.36, "mean_absolute_difference_as_percent_of_the_mean_size": 34.6, "mean_absolute_difference_in_changes_between_members_as_percent_of_their_mean_size": 33.2}}}, {"quantity": "the energy of the whole removal from the bulk crystal, in eV", "methods_and_checks": ["A model of a step in thermal atomic layer etching. Materials and reagents are varied systematically, so this pair needn't be a known or workable etch. Each value is the energy of its equation's right side less the left, so a large positive one is a very unfavourable step. What isn't in square brackets is a gas. Each gas is the one written molecule, though some would condense or form dimers, as those of Al and Ga do strongly. Plane-wave PAW DFT, with no zero-point terms. Learned potentials proposed the structures, r²SCAN+rVV10 converged them, and any other method is a single point on those. RPBE has no dispersion term, so can put a state that dispersion binds, as it does a large adsorbed molecule, far too high. This sort missed our check against the temperatures at which chlorosilanes and TiCl₄ begin to etch fluoride powders, which tests only an order. Over 17 cases, the energy of an atom's whole removal from one flat face in r²SCAN+rVV10 put 28 of 38 like pairs (74%) in the measured order, where the mark was 75% and chance gives 50%. Those cases rest on seven slabs, and no other ligand or sort of surface was tested. With two or more ligands on the atom, one search alone can miss a far lower form. "], "members": [{"member": "MgF₂", "note": "[Mg's share of the crystal] + 2 HNMe₂ → Mg(NMe₂)₂ + 2 HF.", "r²SCAN+rVV10": 7.29, "HSE06-D3(BJ)": 7.01, "rev-vdW-DF2": 6.63, "RPBE": 5.92, "ωB97M-V": 7.06}, {"member": "NiF₂", "note": "[Ni's share of the crystal] + 2 HNMe₂ → Ni(NMe₂)₂ + 2 HF. The Ni ion's spin changes, on which methods differ much. Its own record lists a doubt.", "r²SCAN+rVV10": 4.1, "HSE06-D3(BJ)": 4.06, "rev-vdW-DF2": 2.35, "RPBE": 1.83, "ωB97M-V": 4.55}, {"member": "ZnF₂", "note": "[Zn's share of the crystal] + 2 HNMe₂ → Zn(NMe₂)₂ + 2 HF.", "r²SCAN+rVV10": 4.09, "HSE06-D3(BJ)": 3.76, "rev-vdW-DF2": 3.31, "RPBE": 2.63, "ωB97M-V": 3.99}], "agreement": {"margin": 0.03, "all methods but RPBE": {"on_each_member's_sign": {"agree": 3, "disagree": 0}, "on_each_pair's_order": {"agree": 2, "disagree": 1}}, "all methods": {"on_each_member's_sign": {"agree": 3, "disagree": 0}, "on_each_pair's_order": {"agree": 2, "disagree": 1}}, "HSE06-D3(BJ) against r²SCAN+rVV10": {"on_each_member's_sign": {"agree": 3, "disagree": 0}, "on_each_pair's_order": {"agree": 2, "disagree": 0, "too_close_to_tell": 1}, "mean_difference": -0.217, "mean_absolute_difference_as_percent_of_the_mean_size": 4.2, "mean_absolute_difference_in_changes_between_members_as_percent_of_their_mean_size": 9.1}, "rev-vdW-DF2 against r²SCAN+rVV10": {"on_each_member's_sign": {"agree": 3, "disagree": 0}, "on_each_pair's_order": {"agree": 2, "disagree": 0, "too_close_to_tell": 1}, "mean_difference": -1.06, "mean_absolute_difference_as_percent_of_the_mean_size": 20.6, "mean_absolute_difference_in_changes_between_members_as_percent_of_their_mean_size": 34.1}, "ωB97M-V against r²SCAN+rVV10": {"on_each_member's_sign": {"agree": 3, "disagree": 0}, "on_each_pair's_order": {"agree": 2, "disagree": 0, "too_close_to_tell": 1}, "mean_difference": 0.04, "mean_absolute_difference_as_percent_of_the_mean_size": 5.0, "mean_absolute_difference_in_changes_between_members_as_percent_of_their_mean_size": 21.3}, "RPBE against r²SCAN+rVV10": {"on_each_member's_sign": {"agree": 3, "disagree": 0}, "on_each_pair's_order": {"agree": 2, "disagree": 0, "too_close_to_tell": 1}, "mean_difference": -1.7, "mean_absolute_difference_as_percent_of_the_mean_size": 32.9, "mean_absolute_difference_in_changes_between_members_as_percent_of_their_mean_size": 28.1}}}, {"quantity": "the energy to take up the last ligand from another reagent, in eV", "methods_and_checks": ["A model of a step in thermal atomic layer etching. Materials and reagents are varied systematically, so this pair needn't be a known or workable etch. Each value is the energy of its equation's right side less the left, so a large positive one is a very unfavourable step. What isn't in square brackets is a gas. Each gas is the one written molecule, though some would condense or form dimers, as those of Al and Ga do strongly. Plane-wave PAW DFT, with no zero-point terms. Learned potentials proposed the structures, r²SCAN+rVV10 converged them, and any other method is a single point on those. RPBE has no dispersion term, so can put a state that dispersion binds, as it does a large adsorbed molecule, far too high. This sort missed our check against the temperatures at which chlorosilanes and TiCl₄ begin to etch fluoride powders, which tests only an order. Over 17 cases, the energy of an atom's whole removal from one flat face in r²SCAN+rVV10 put 28 of 38 like pairs (74%) in the measured order, where the mark was 75% and chance gives 50%. Those cases rest on seven slabs, and no other ligand or sort of surface was tested. With two or more ligands on the atom, one search alone can miss a far lower form. "], "members": [{"member": "MgF₂", "note": "[Mg with 1 NMe₂] + Ga(NMe₂)₃ → [Mg with 2 NMe₂] + GaF(NMe₂)₂. With 2 NMe₂, the Mg atom has moved 3.4 Å from its site, and is already partly removed. By a learned potential, the surface with 2 NMe₂ on its Mg atom and 2 F fewer is metastable by about 0.8 eV.", "r²SCAN+rVV10": 1.89, "HSE06-D3(BJ)": 1.74, "rev-vdW-DF2": 1.75, "RPBE": 1.71, "ωB97M-V": 1.85}, {"member": "NiF₂", "note": "[Ni with 1 NMe₂] + Ga(NMe₂)₃ → [Ni with 2 NMe₂] + GaF(NMe₂)₂. With 2 NMe₂, the Ni atom has moved 3.2 Å from its site, and is already partly removed. HSE06-D3(BJ), RPBE and rev-vdW-DF2 are less sure here. Its own record lists a doubt.", "r²SCAN+rVV10": 0.73, "HSE06-D3(BJ)": 0.74, "rev-vdW-DF2": 0.25, "RPBE": 0.39}, {"member": "ZnF₂", "note": "[Zn with 1 NMe₂] + Ga(NMe₂)₃ → [Zn with 2 NMe₂] + GaF(NMe₂)₂. With 2 NMe₂, the Zn atom has moved 3.0 Å from its site, and is already partly removed. By a learned potential, the surface with 2 NMe₂ on its Zn atom and 2 F fewer is metastable by about 1.8 eV.", "r²SCAN+rVV10": 0.29, "HSE06-D3(BJ)": 0.04, "rev-vdW-DF2": -0.05, "RPBE": -0.4, "ωB97M-V": 0.31}], "agreement": {"margin": 0.03, "all methods but RPBE": {"on_each_member's_sign": {"agree": 2, "disagree": 1}, "on_each_pair's_order": {"agree": 3, "disagree": 0}}, "all methods": {"on_each_member's_sign": {"agree": 2, "disagree": 1}, "on_each_pair's_order": {"agree": 3, "disagree": 0}}, "HSE06-D3(BJ) against r²SCAN+rVV10": {"on_each_member's_sign": {"agree": 3, "disagree": 0}, "on_each_pair's_order": {"agree": 3, "disagree": 0}, "mean_difference": -0.13, "mean_absolute_difference_as_percent_of_the_mean_size": 14.1, "mean_absolute_difference_in_changes_between_members_as_percent_of_their_mean_size": 16.3}, "rev-vdW-DF2 against r²SCAN+rVV10": {"on_each_member's_sign": {"agree": 2, "disagree": 1}, "on_each_pair's_order": {"agree": 3, "disagree": 0}, "mean_difference": -0.32, "mean_absolute_difference_as_percent_of_the_mean_size": 33.0, "mean_absolute_difference_in_changes_between_members_as_percent_of_their_mean_size": 21.3}, "ωB97M-V against r²SCAN+rVV10": {"on_each_member's_sign": {"agree": 2, "disagree": 0}, "on_each_pair's_order": {"agree": 1, "disagree": 0}, "mean_difference": -0.01, "mean_absolute_difference_as_percent_of_the_mean_size": 2.8, "mean_absolute_difference_in_changes_between_members_as_percent_of_their_mean_size": 3.7}, "RPBE against r²SCAN+rVV10": {"on_each_member's_sign": {"agree": 2, "disagree": 1}, "on_each_pair's_order": {"agree": 3, "disagree": 0}, "mean_difference": -0.403, "mean_absolute_difference_as_percent_of_the_mean_size": 41.6, "mean_absolute_difference_in_changes_between_members_as_percent_of_their_mean_size": 31.9}}}, {"quantity": "the energy of the whole removal from this site by that reagent, in eV", "methods_and_checks": ["A model of a step in thermal atomic layer etching. Materials and reagents are varied systematically, so this pair needn't be a known or workable etch. Each value is the energy of its equation's right side less the left, so a large positive one is a very unfavourable step. What isn't in square brackets is a gas. Each gas is the one written molecule, though some would condense or form dimers, as those of Al and Ga do strongly. Plane-wave PAW DFT, with no zero-point terms. Learned potentials proposed the structures, r²SCAN+rVV10 converged them, and any other method is a single point on those. RPBE has no dispersion term, so can put a state that dispersion binds, as it does a large adsorbed molecule, far too high. This sort missed our check against the temperatures at which chlorosilanes and TiCl₄ begin to etch fluoride powders, which tests only an order. Over 17 cases, the energy of an atom's whole removal from one flat face in r²SCAN+rVV10 put 28 of 38 like pairs (74%) in the measured order, where the mark was 75% and chance gives 50%. Those cases rest on seven slabs, and no other ligand or sort of surface was tested. With two or more ligands on the atom, one search alone can miss a far lower form. "], "members": [{"member": "MgF₂", "note": "[surface] + 2 Ga(NMe₂)₃ → [vacancy] + Mg(NMe₂)₂ + 2 GaF(NMe₂)₂. In r²SCAN+rVV10 the vacancy can heal by 1.0 eV.", "r²SCAN+rVV10": 7.65, "HSE06-D3(BJ)": 7.36, "rev-vdW-DF2": 6.85, "RPBE": 5.43, "ωB97M-V": 7.44}, {"member": "NiF₂", "note": "[surface] + 2 Ga(NMe₂)₃ → [vacancy] + Ni(NMe₂)₂ + 2 GaF(NMe₂)₂. The Ni ion's spin changes, on which methods differ much. In r²SCAN+rVV10 the vacancy can heal by 0.9 eV. HSE06-D3(BJ), RPBE and rev-vdW-DF2 are less sure here. Its own record lists a doubt.", "r²SCAN+rVV10": 4.59, "HSE06-D3(BJ)": 4.51, "rev-vdW-DF2": 2.48, "RPBE": 1.1, "ωB97M-V": 5.14}, {"member": "ZnF₂", "note": "[surface] + 2 Ga(NMe₂)₃ → [vacancy] + Zn(NMe₂)₂ + 2 GaF(NMe₂)₂. In r²SCAN+rVV10 the vacancy can heal by 0.7 eV.", "r²SCAN+rVV10": 3.8, "HSE06-D3(BJ)": 3.41, "rev-vdW-DF2": 2.85, "RPBE": 1.36, "ωB97M-V": 3.72}], "agreement": {"margin": 0.03, "all methods but RPBE": {"on_each_member's_sign": {"agree": 3, "disagree": 0}, "on_each_pair's_order": {"agree": 2, "disagree": 1}}, "all methods": {"on_each_member's_sign": {"agree": 3, "disagree": 0}, "on_each_pair's_order": {"agree": 2, "disagree": 1}}, "HSE06-D3(BJ) against r²SCAN+rVV10": {"on_each_member's_sign": {"agree": 3, "disagree": 0}, "on_each_pair's_order": {"agree": 3, "disagree": 0}, "mean_difference": -0.253, "mean_absolute_difference_as_percent_of_the_mean_size": 4.7, "mean_absolute_difference_in_changes_between_members_as_percent_of_their_mean_size": 8.1}, "rev-vdW-DF2 against r²SCAN+rVV10": {"on_each_member's_sign": {"agree": 3, "disagree": 0}, "on_each_pair's_order": {"agree": 2, "disagree": 1}, "mean_difference": -1.29, "mean_absolute_difference_as_percent_of_the_mean_size": 24.1, "mean_absolute_difference_in_changes_between_members_as_percent_of_their_mean_size": 34.0}, "ωB97M-V against r²SCAN+rVV10": {"on_each_member's_sign": {"agree": 3, "disagree": 0}, "on_each_pair's_order": {"agree": 3, "disagree": 0}, "mean_difference": 0.0867, "mean_absolute_difference_as_percent_of_the_mean_size": 5.2, "mean_absolute_difference_in_changes_between_members_as_percent_of_their_mean_size": 19.7}, "RPBE against r²SCAN+rVV10": {"on_each_member's_sign": {"agree": 3, "disagree": 0}, "on_each_pair's_order": {"agree": 2, "disagree": 1}, "mean_difference": -2.72, "mean_absolute_difference_as_percent_of_the_mean_size": 50.8, "mean_absolute_difference_in_changes_between_members_as_percent_of_their_mean_size": 33.0}}}]}